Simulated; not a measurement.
{"formula": "LaIr2Al3", "space_group": "Cmcm", "property": "Bader charges", "method": {"name": "r²SCAN, with Bader's analysis of the density", "program": "our DFT code", "known_error": "In our tests on over 100 crystals, our DFT code's and VASP's mean charges of an element differed by 0.01 e in the median, and by about 0.3 e at most, in perchlorates, where our DFT code's match a calculation with all the electrons."}, "notes": ["Sites are numbered by element in the order of the structure's list, and are given only where an element's atoms differ by 0.05 e or more.", "A Bader charge is not an oxidation state: in a salt it's usually smaller, and in an alloy it also counts how the atoms share the space.", "Our own script averages the atoms' charges, and gives any maximum of the density on a bond between two like atoms of a non-metal or metalloid to those atoms.", "Electrons between the atoms, as in an electride, count as an atom's unless the density has a maximum there.", "The values leave out spin–orbit coupling."], "values": {"mean_charges_e": {"La": 1.45, "Ir": -3.2, "Al": 1.65}, "charges_of_unlike_sites_e": {"Al1": 1.8, "Al2": 1.57}, "mean_basin_volumes_Å3": {"La": 22.8, "Ir": 31.1, "Al": 8.6}}, "structure": {"cell": {"a": 10.018, "b": 7.897, "c": 5.601}, "sites": [["La", "4c", 0, 0.1497, 0.25], ["Ir", "8e", 0.2946, 0, 0], ["Al", "4c", 0, 0.5529, 0.25], ["Al", "8g", 0.1893, 0.7782, 0.25]], "relaxed_in": "r²SCAN", "starting_structure": "a calculated one from the Alexandria database"}, "ground_state": {"method": "r²SCAN", "program": "our DFT code", "energy_above_hull_meV_per_atom": 11, "magnetic_order": "none"}, "run_times": {"this_property": ["Our DFT code, r²SCAN single point with Bader charges (12 atoms, 420 k-points): 16 s on 16 vCPUs (AMD EPYC)."]}}